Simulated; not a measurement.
{"formula": "CaHF", "space_group": "F-43m", "property": "band gap", "method": {"name": "HSE06, without phonons or spin–orbit coupling, but for the values that name the coupling", "program": "dft"}, "notes": ["HSE06's band edges were sought on its k-mesh, at points where the ground state's bands lie at or near their edges, and where its own levels pointed to a narrower gap. So a place that symmetry doesn't fix is usually taken from those bands, and is only rough.", "Coordinates of k are in the reciprocal axes of the conventional cell."], "structure": {"cell": {"a": 5.424}, "sites": [["Ca", "4a", 0, 0, 0], ["H", "4c", 0.25, 0.25, 0.25], ["F", "4d", 0.75, 0.75, 0.75]], "relaxed_in": "r²SCAN", "starting_structure": "a calculated one from the Materials Project"}, "values": {"band_gap_eV": 6.18, "gap_type": "indirect", "valence_top_at": "L", "conduction_bottom_at": "near k = (0.8, 0, 0)", "least_direct_gap_eV": 6.61, "least_direct_gap_at": "near k = (0.73, 0, 0)", "band_gap_with_spin_orbit_eV": 6.18}, "ground_state": {"method": "r²SCAN", "program": "dft", "energy_above_hull_meV_per_atom": 24, "band_gap_eV": 5.15, "magnetic_order": "none"}, "notes_on_the_results": {"notes": ["Spin–orbit coupling doesn't change the gap in r²SCAN on this structure, and so is taken not to change HSE06's."], "on_the_method": {"known_error": "In our tests on 19 halides to which it gave over 6 eV, HSE06 was 2 eV narrower than the measured gap on average."}}, "run_times": {"this_property": ["HSE06 single point with band energies (3 atoms, 5×5×5 k-mesh, bands at 5 k-points): 6 s on 16 vCPUs (Intel Xeon).", "r²SCAN+SOC single point with band energies (3 atoms, 6×6×6 k-mesh, with a search for the band edges over many further k-points): 7 s on 4 vCPUs (Intel Xeon).", "Together these used 2.1 vCPU-minutes.", "Of these, the runs added for a study of the band edges with spin–orbit coupling (methods run: r²SCAN+SOC) used 28 vCPU-seconds.", "A calculation may also rest on runs that weren't added for it."]}}